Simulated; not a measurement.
{"formula": "NaLiLa2Ti4O12", "space_group": "P1", "property": "relaxed structure and formation energy", "method": {"name": "r²SCAN", "program": "dft", "known_error": "On oxides and halides in our tests, it missed measured formation enthalpies by 0.07 eV per atom and volumes by 1% on average. Its competing phases and elements may have used any of our builds. Put on one zero, their energies agreed within 0.13 meV per atom in nine of ten, but about one magnetic run in fifty ended in another state."}, "notes": ["A learned potential took the relaxation's first steps, and DFT finished it. No distortion of lower symmetry was looked for, except any that an order of spins or orbitals brings, so the crystal may be unstable against one.", "The hull is built from a list of measured and predicted phases of these elements, in the same method. Most of those were relaxed by a learned potential and then loosely by DFT, which in a few left the potential's cell as it was.", "In our tests the cohesive energies of 22 transition metals missed by 0.4 eV per atom on average, and a compound carries its elements' errors in proportion.", "A label such as La1 counts that element's sites, in the structure's order.", "The relaxed crystal is itself among the listed phases, one from the Materials Project.", "The gap in r²SCAN is typically 20 to 30% too narrow, by our tests."], "caution": "Some of these results are doubtful; see the notes after them.", "values": {"formation_energy_eV_per_atom": -3.32, "energy_above_hull_meV_per_atom": 31, "cohesive_energy_eV_per_atom": 6.49, "band_gap_eV": 2.69, "gap_is_direct": true, "least_direct_gap_eV": 2.69, "density_g_per_cm3": 4.96, "volume_Å3_per_atom": 11.57, "magnetic_order": "none", "dimensions_of_bonding": 3, "is_polar": true, "nearest_neighbours_Å": {"Ti–O": 1.82, "Li–O": 2.06, "Na–O": 2.3, "La–O": 2.45}, "neighbours": {"Na": "12 O at 2.30 to 3.19 Å [distorted NaO₁₂ cuboctahedron]", "Li": "6 O (4 at 2.06 to 2.24 and 2 at 2.56 to 2.64 Å)", "La1": "11 O at 2.47 to 2.96 Å [1 more O at 3.39 Å]", "La2": "10 O at 2.45 to 2.85 Å [1 more O at 3.10 Å]", "Ti1, Ti2, Ti3 and Ti4": "6 O at 1.82 to 2.21 Å [TiO₆ octahedron, uneven bonds, angles 83 to 99°]", "O1 and O6": "2 Ti (1 at 1.84 and 1 at 2.17 Å), 1 Li at 2.19 to 2.24 Å and 2 La at 2.62 to 2.85 Å", "O2": "2 Ti at 1.94 and 1.99 Å, 1 Li at 2.06 Å, 1 Na at 2.63 Å and 1 La at 2.74 Å", "O3": "2 Ti at 1.94 and 1.95 Å (147° apart), 1 Na at 2.30 Å and 1 La at 2.47 Å", "O4 and O9": "2 Ti at 1.91 to 1.98 Å (163° apart), 2 La at 2.49 to 2.67 Å and 1 Na at 2.72 to 2.74 Å", "O5 and O8": "2 Ti at 1.96 Å (156 to 160° apart), 2 La at 2.45 to 2.61 Å and 1 Li at 2.56 to 2.64 Å", "O7": "2 Ti at 1.83 and 2.21 Å, 2 Na at 2.42 and 3.03 Å and 2 La at 2.57 and 2.88 Å", "O10": "2 Ti at 1.94 and 1.95 Å (172° apart), 2 La at 2.53 and 2.96 Å and 1 Na at 2.72 Å", "O11": "2 Ti at 1.93 and 1.98 Å, 1 Li at 2.15 Å, 1 La at 2.63 Å and 1 Na at 3.08 Å", "O12": "2 Ti at 1.82 and 2.21 Å, 2 Na at 2.43 and 3.02 Å and 2 La at 2.58 and 2.87 Å"}, "shortest_distances_of_other_pairs_Å": {"Li–Ti": 2.87, "La–Ti": 3.25, "Na–Ti": 3.27, "Na–Li": 3.51, "Li–La": 3.6, "Ti–Ti": 3.72, "Na–La": 3.8, "La–La": 3.92}, "lowest_mixture_of_other_formulas": [{"formula": "NaLaTi2O6", "space_group": "Pmc2_1", "share_of_atoms": 0.5, "formation_energy_eV_per_atom": -3.337, "structure_is_from": "our own calculations"}, {"formula": "La2Ti4O11", "space_group": "C2/c", "share_of_atoms": 0.212, "formation_energy_eV_per_atom": -3.536, "structure_is_by_analogy": true}, {"formula": "Li2TiO3", "space_group": "C2/c", "share_of_atoms": 0.15, "formation_energy_eV_per_atom": -2.871, "structure_is_from": "the Materials Project"}, {"formula": "La2Ti2O7", "space_group": "P2_1", "share_of_atoms": 0.138, "formation_energy_eV_per_atom": -3.639, "structure_is_from": "the Materials Project"}], "energy_above_that_mixture_meV_per_atom": 31}, "structure": {"cell": {"a": 5.407, "b": 5.407, "c": 7.918, "alpha": 89.48, "beta": 89.55, "gamma": 89.34}, "sites": [["Na", "1a", 0.003, -0.0038, 0.0017], ["Li", "1a", 0.0602, 0.0585, 0.5611], ["La", "1a", 0.5048, 0.4958, 0.9836], ["La", "1a", 0.525, 0.5155, 0.4784], ["Ti", "1a", 0.0125, 0.5193, 0.7358], ["Ti", "1a", 0.0154, 0.4965, 0.2398], ["Ti", "1a", 0.505, 0.0065, 0.2397], ["Ti", "1a", 0.5221, 0.0063, 0.7367], ["O", "1a", 0.0478, 0.441, 0.4681], ["O", "1a", 0.2398, 0.2277, 0.7563], ["O", "1a", 0.2462, 0.236, 0.1706], ["O", "1a", 0.2871, 0.7165, 0.2179], ["O", "1a", 0.3167, 0.7111, 0.72], ["O", "1a", 0.4517, 0.0372, 0.4681], ["O", "1a", 0.5605, 0.9662, 0.9641], ["O", "1a", 0.7244, 0.3042, 0.7196], ["O", "1a", 0.7274, 0.2762, 0.2174], ["O", "1a", 0.7644, 0.7537, 0.2567], ["O", "1a", 0.8064, 0.795, 0.666], ["O", "1a", 0.9771, 0.5516, 0.9639]], "relaxed_in": "r²SCAN", "before_relaxation": {"source": "a calculated one from the Alexandria database", "space_group": "P1", "cell": {"a": 5.446, "b": 5.447, "c": 7.995, "alpha": 89.31, "beta": 89.57, "gamma": 89.38}, "sites": [["Na", "1a", 0, 0, 0], ["Li", "1a", 0.055, 0.0629, 0.5602], ["La", "1a", 0.5032, 0.4965, 0.9846], ["La", "1a", 0.5259, 0.5171, 0.4797], ["Ti", "1a", 0.0088, 0.5244, 0.7359], ["Ti", "1a", 0.0144, 0.4988, 0.2416], ["Ti", "1a", 0.5024, 0.0092, 0.2408], ["Ti", "1a", 0.5164, 0.0084, 0.7384], ["O", "1a", 0.0501, 0.4373, 0.4679], ["O", "1a", 0.2399, 0.2238, 0.7591], ["O", "1a", 0.2462, 0.2341, 0.1683], ["O", "1a", 0.2907, 0.7128, 0.2188], ["O", "1a", 0.3211, 0.7057, 0.7194], ["O", "1a", 0.4497, 0.0393, 0.4678], ["O", "1a", 0.5612, 0.9606, 0.9638], ["O", "1a", 0.7246, 0.3041, 0.7194], ["O", "1a", 0.7271, 0.2759, 0.2158], ["O", "1a", 0.7665, 0.753, 0.2603], ["O", "1a", 0.8093, 0.795, 0.663], ["O", "1a", 0.9754, 0.5547, 0.9631]]}}, "notes_on_the_results": {"notes": ["The crystal's structure is within 0.1 Å of space group Cm.", "Through its 12 O, Na shares faces with 1 Li, 4 La and 8 Ti, and corners with 4 Na and 6 La. Through its 6 O, Li shares faces with 1 Na and 2 Ti, edges with 3 La and 2 Ti, and corners with 4 La and 2 Ti. Through its 11 O, La1 shares faces with 4 Na, 1 La and 6 Ti, edges with 1 La and 2 Ti, and corners with 3 Li and 4 La. Through its 10 O, La2 shares faces with 1 La and 4 Ti, edges with 3 Li, 1 La and 4 Ti, and corners with 6 Na, 1 Li and 4 La. Through their 6 O, Ti1 and Ti4 each share faces with 2 Na, 1 Li and 2 La, edges with 1 Li and 2 La, and corners with 6 Ti (Ti–O–Ti 143 to 163°). Through their 6 O, Ti2 and Ti3 each share faces with 2 Na and 3 La, an edge with 1 La, and corners with 1 Li and 6 Ti (Ti–O–Ti 147 to 172°).", "The formation energy is relative to bcc Na, bcc Li, double hcp La, ω-Ti (lower in r²SCAN than its usual form) and O₂ molecules.", "Learned potentials relaxed some other structures of this formula and put them higher, and DFT didn't calculate them, so one may still be lower. The nearest is in space group P4/mmm, and is estimated to lie about 15 meV per atom higher.", "No moments survive from a start with parallel spins.", "The band gap is direct, at the zone-boundary point k = (0, 0, 0.5). The conduction bands are as low at Γ, to within 0.01 eV. Here k is in the reciprocal axes of the conventional cell."]}, "run_times": {"relaxation_and_ground_state": ["The learned potential PET-MAD, first guess at the structure, which DFT may not use (20 atoms): 17 s on 4 vCPUs (AMD EPYC).", "r²SCAN single point (20 atoms, 36 k-points, spin-polarised): 14 s on 16 vCPUs (Intel Xeon).", "r²SCAN relaxation, 2 runs (20 atoms): 30 s (192 k-points, 2 steps) and 39 s (36 k-points, 12 steps) on 16 vCPUs (Intel Xeon).", "r²SCAN single point with band energies, 2 runs (20 atoms, 36 k-points): 11 s (bands at 30 k-points) and 34 s (bands at 143 k-points) on 16 vCPUs (Intel Xeon).", "Together these used 35 vCPU-minutes."]}}